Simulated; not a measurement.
{"formula": "Ni3TeO6", "space_group": "R3", "property": "sound speeds, the Debye temperature, and rough estimates of the thermal conductivity", "method": {"name": "Christoffel's equation for sound, starting from the crystal as relaxed in rev-vdW-DF2", "program": "VASP 6.6.1", "run_in": "rev-vdW-DF2", "by_quantity": ["Debye temperature, longitudinal speed of sound, transverse speed of sound: rev-vdW-DF2, from the elastic constants"], "in_general": "The elastic constants, from strained cells in the ground state's own method, give the speeds and the Debye temperature. Cahill's model gives the conductivity of a glass, and Slack's formula a rough one for the crystal, with no scattering calculated and the anharmonicity guessed from Poisson's ratio. In our test on 51 measured crystals, with r²SCAN's elastic constants, Slack's was typically off by a factor of 2.6, either way. The ground state's own program gives the stresses. Our own scripts fit the elastic constants to them, and apply the published formulas."}, "structure": {"cell": {"a": 5.118, "c": 13.828}, "sites": [["Ni", "3a", 0, 0, 0], ["Ni", "3a", 0, 0, 0.2022], ["Ni", "3a", 0, 0, 0.4958], ["Te", "3a", 0, 0, 0.6956], ["O", "9b", 0.0284, 0.6728, 0.7629], ["O", "9b", 0.0304, 0.3672, 0.2658]], "relaxed_in": "rev-vdW-DF2", "starting_structure": "a measured one from the Crystallography Open Database"}, "values": {"longitudinal_sound_speed_of_a_polycrystal_in_km/s": 6.56, "shear_sound_speed_of_a_polycrystal_in_km/s": 3.39, "Debye_mean_of_the_sound_speeds_in_km/s": 3.79, "highest_sound_speed_in_any_direction_in_km/s": 6.72, "lowest_sound_speed_in_any_direction_in_km/s": 3.28, "acoustic_impedance_of_a_polycrystal_in_MRayl": 41.6, "Debye_temperature_from_the_elastic_constants_in_K": 516, "least_lattice_thermal_conductivity_at_300_K_by_Cahill's_model_in_W/(m_K)": 1.26, "lattice_thermal_conductivity_at_300_K_by_Slack's_formula_in_W/(m_K)": 7.4}, "notes_on_the_results": {"notes": ["Sound, from the elastic constants by VASP's rev-vdW-DF2: in a polycrystal 6.56 km/s lengthwise and 3.39 in shear, from a bulk modulus of 176 GPa, a shear modulus of 72.9 GPa and a density of 6.35 g/cm³. Its acoustic impedance is 41.6 MRayl.", "The three waves' speeds in km/s are 6.70, 3.46 and 3.40 along a; 6.18, 3.44 and 3.44 along c. Over all directions they range from 3.28 to 6.72.", "Debye temperature: 516 K, from a mean speed of 3.79 km/s, which is over the single crystal's directions and weights the slowest waves most.", "Cahill's model gives 1.26 W/(m K) at 300 K for the conductivity that its lattice would have as a glass, which is roughly the least that it could have.", "Slack's formula gives 7.4 W/(m K) at 300 K, for 10 atoms in the primitive cell and a Grüneisen parameter of 1.89, which is only guessed from Poisson's ratio, 0.32. No scattering of phonons was calculated."]}, "run_times": {"this_calculation": ["The learned potential PET-OMat, finite-difference Hessian to precondition DFT's relaxation, 5 runs (10 atoms): 9 to 11 s each on 4 vCPUs (AMD EPYC), summing to 51 s.", "VASP, rev-vdW-DF2 relaxation in a fixed cell for the elastic constants, 5 runs (10 atoms, 11×11×11 k-mesh, spin-polarised): from 16 min (2 steps) to 2.8 h (4 steps) on 16 vCPUs (AMD EPYC), summing to 9.6 h.", "Together these used 154 vCPU-hours."]}}